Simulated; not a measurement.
{"formula": "Sc2AlGe2", "space_group": "C2/m", "property": "electric field gradients and quadrupole couplings", "method": {"name": "r²SCAN", "program": "dft", "known_error": "In our tests on 74 crystals, 83 quadrupole couplings of various elements lay typically 10% from the measured ones, and within 25% four times in five, though small ones can be far off."}, "notes": ["The gradients are for atoms at rest. Vzz is the tensor's principal value of largest size. A coupling is the size of eQVzz/h, for the isotope's tabulated quadrupole moment Q (Stone, IAEA, INDC(NDS)-0833, 2021). A site's number counts its element's sites in the structure's order."], "caution": "Some of these results are doubtful; see the notes after them.", "values": {"sites": {"Sc1": {"Vzz_1e21_V_per_m2": -1.67, "asymmetry": 0.14, "isotope": "45Sc", "quadrupole_coupling_size_MHz": 8.87, "highest_NQR_line_MHz": 1.9}, "Sc2": {"Vzz_1e21_V_per_m2": 0.88, "asymmetry": 0.13, "isotope": "45Sc", "quadrupole_coupling_size_MHz": 4.67, "highest_NQR_line_MHz": 0.999}, "Al": {"Vzz_1e21_V_per_m2": 0.99, "asymmetry": 0.47, "Vzz_axis": "at 60° to its shortest bond (to Ge)", "isotope": "27Al", "quadrupole_coupling_size_MHz": 3.52, "highest_NQR_line_MHz": 1.02}, "Ge1": {"Vzz_1e21_V_per_m2": 9.07, "asymmetry": 0.15, "isotope": "73Ge", "quadrupole_coupling_size_MHz": 43.0, "highest_NQR_line_MHz": 7.15}, "Ge2": {"Vzz_1e21_V_per_m2": 8.01, "asymmetry": 0.95, "isotope": "73Ge", "quadrupole_coupling_size_MHz": 38.0, "highest_NQR_line_MHz": 5.83}}}, "structure": {"cell": {"a": 10.433, "b": 4.046, "c": 9.654, "beta": 115.33}, "sites": [["Sc", "4i", 0.0107, 0, 0.1774], ["Sc", "4i", 0.1836, 0, 0.6038], ["Al", "4i", 0.2934, 0, 0.1682], ["Ge", "4i", 0.3596, 0, 0.9334], ["Ge", "4i", 0.4583, 0, 0.6064]], "relaxed_in": "r²SCAN", "starting_structure": "a calculated one from the Alexandria database"}, "ground_state": {"method": "r²SCAN", "program": "dft", "energy_above_hull_meV_per_atom": 58, "magnetic_order": "none"}, "notes_on_the_results": {"notes": ["By Löwdin's projections, Al's p orbital along the axis of Vzz holds 0.70 electrons, and the two across it 0.78 each on average. These counts move charge from anions to cations, so they compare only between sites with like neighbours, and to about 0.03 electron. In our tests an imbalance of under 0.2 electron followed the gradient poorly.", "At Sc1, Sc2, Ge1 and Ge2, a coarser mesh of k-points may change the gradient by up to a quarter, or by 0.04 × 10²¹ V/m² where it is small.", "Where the asymmetry is near 1, Vzz's sign and axis say little.", "The remaining notes are on the crystal's structure and ground state.", "Another structure of this formula, one built by analogy with a form of Sc₂AlSi₂, in space group P4/mbm, lies 46 meV per atom below the crystal."]}, "run_times": {"this_property": ["r²SCAN single point with electric field gradients, 2 runs (10 atoms): 24 s (1,080 k-points) and 40 s (2,304 k-points) on 16 vCPUs (Intel Xeon).", "r²SCAN single point (10 atoms, 480 k-points): 19 s on 16 vCPUs (Intel Xeon).", "Together these used 22 vCPU-minutes."]}}